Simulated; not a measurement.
{"formula": "ZrRh2Ir", "space_group": "P4/mmm", "property": "orbital make-up of the electronic states", "method": {"name": "r²SCAN, with Löwdin's projections of the states", "program": "our DFT code", "known_error": "In our tests on 61 crystals, our DFT code and VASP agreed within 0.05 eV on a centre and 1 point on a share nine times in ten, but another choice of orbitals often changes a share by 10 to 60% of itself, and typically moves a centre by 0.1 eV, or by 0.3 for an early metal's d and 0.7 for a metal's p."}, "notes": ["Our DFT code projects the states on free atoms' orbitals, made orthogonal by Löwdin's method, and our own script averages over energy, so counts and shares are approximate.", "A shell's centre is the mean energy of the middle 80% of its filled states, over all its element's atoms, and its marks are the means around their 10% and 90% points. Its count includes its share of the bonds, so a formally empty shell has one too.", "Energies are from the Fermi level, and states are counted down to −12 eV, or −17 for Zr 4d. A shell may have gaps between its marks, so its centre is a mean and needn't be a level. Weight in a distant band can pull a mark far out, and the centre too.", "Densities of states are of both spins, and are converged to about 5%, except beside narrow peaks and in dips. Those at the Fermi level are averaged over about 0.1 eV, so beside a steep edge they take in its tail.", "The rest of the states lies in shells that aren't named, such as most elements' outer s, or in no orbital, as between the atoms. Most metals' empty p shells aren't projected on, so their neighbours' counts and shares take in part of that weight.", "These states are calculated without spin–orbit coupling, which would split Ir 5d."], "structure": {"cell": {"a": 3.937, "c": 3.94}, "sites": [["Zr", "1a", 0, 0, 0], ["Rh", "2e", 0, 0.5, 0.5], ["Ir", "1c", 0.5, 0.5, 0]], "relaxed_in": "r²SCAN", "starting_structure": "a calculated one from the Alexandria database"}, "values": {"filled_shells": {"Zr 4d": {"electrons_per_atom": 3.0, "centre_eV": -2.98, "lower_mark_eV": -5.2, "upper_mark_eV": -0.6}, "Rh 4d": {"electrons_per_atom": 8.2, "centre_eV": -2.68, "lower_mark_eV": -4.8, "upper_mark_eV": -0.8}, "Ir 5d": {"electrons_per_atom": 7.9, "centre_eV": -2.85, "lower_mark_eV": -4.8, "upper_mark_eV": -0.8}}, "states_at_the_fermi_level_per_eV_per_atom": 0.73, "mean_states_per_eV_per_atom_in_ranges_from_the_fermi_level": {"−1.5 to 0 eV": 1.21, "−0.3 to 0 eV": 1.0, "0 to 0.3 eV": 0.61, "0 to 1.5 eV": 0.48}, "shares_at_the_fermi_level_percent": {"Rh 4d": 41, "Ir 5d": 24, "Zr 4d": 17, "the rest": 18}, "states_at_the_fermi_level_per_eV_per_atom_of_its_element": {"Zr 4d": 0.51, "Rh 4d": 0.6, "Ir 5d": 0.7}}, "ground_state": {"method": "r²SCAN", "program": "our DFT code", "energy_above_hull_meV_per_atom": 2, "magnetic_order": "none"}, "notes_on_the_results": {"notes": ["Within 1.5 eV of the Fermi level the density of states, per eV and atom and averaged over about 0.1 eV, is highest (1.84) at −1.15 eV. Within 1.5 eV of the Fermi level it is lowest (0.094) at the upper end of that range."]}, "run_times": {"this_property": ["Our DFT code, r²SCAN single point with density of states (4 atoms, 9×9×9 k-mesh, 17×17×17 k-mesh for the density of states): 14 s on 4 vCPUs (AMD EPYC)."]}}